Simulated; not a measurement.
{"formula": "InCrO4Cl", "space_group": "C2/m", "property": "Bader charges", "method": {"name": "r²SCAN, with Bader's analysis of the density", "program": "our DFT code", "known_error": "In our tests on over 100 crystals, our DFT code's and VASP's mean charges of an element differed by 0.01 e in the median, and by about 0.3 e at most, in perchlorates, where our DFT code's match a calculation with all the electrons."}, "notes": ["A Bader charge is not an oxidation state: in a salt it's usually smaller, and in an alloy it also counts how the atoms share the space.", "Our own script averages the atoms' charges, and gives any maximum of the density on a bond between two like atoms of a non-metal or metalloid to those atoms.", "The remaining notes are on the crystal's structure and ground state.", "In a chromate or an alkali metal's vanadate, the gap in r²SCAN can be too wide, as four were by 15 to 23% in our tests."], "structure": {"cell": {"a": 8.771, "b": 6.883, "c": 8.997, "beta": 116.46}, "sites": [["In", "4i", 0.0498, 0, 0.2244], ["Cr", "4i", 0.3103, 0, 0.6621], ["Cl", "4i", 0.2112, 0, 0.0533], ["O", "4i", 0.1307, 0, 0.6757], ["O", "4i", 0.2669, 0, 0.4647], ["O", "8j", 0.076, 0.3084, 0.2463]], "relaxed_in": "r²SCAN", "starting_structure": "a calculated one from the Alexandria database"}, "values": {"mean_charges_e": {"In": 2.01, "Cr": 2.24, "Cl": -0.57, "O": -0.92}, "mean_basin_volumes_Å3": {"In": 12.3, "Cr": 7.3, "Cl": 29.8, "O": 17.2}}, "ground_state": {"method": "r²SCAN", "program": "our DFT code", "energy_above_hull_meV_per_atom": 0, "magnetic_order": "none"}, "notes_on_the_results": {"notes": ["The basins leave out 3% of the cell, where the density is under 0.001 electrons per bohr³."]}, "run_times": {"this_property": ["Our DFT code, r²SCAN single point with Bader charges (14 atoms, 180 k-points): 6 s on 16 vCPUs (AMD EPYC)."]}}